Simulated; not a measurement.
{"formula": "SrCa2Au3", "space_group": "Cmmm", "property": "optical response and colour of a metal", "method": {"name": "r²SCAN", "program": "dft", "known_error": "In our tests on 21 metals, its reflectance near 633 nm missed the measured one by 4 percentage points in the median, but by 19 to 28 in copper, TiN and AuAl₂, and in an earlier test by 38 in VN."}, "notes": ["The spectrum is that of independent particles, without local fields or spin–orbit coupling. The free electrons' damping isn't calculated, but taken as 0.1 eV. The transitions between bands are smeared by 0.1 eV, and their lifetimes, which would smooth peaks and dips, are left out.", "A reflectance is a flat surface's at normal incidence, and the colour is that of its mirror reflection in daylight. They and ε are means over polarisations. The film is free-standing and has that mean ε, and the sunlight is AM1.5G. The sphere is far smaller than the wavelength, and a value for a range is a mean over photon energy. The dip is the lowest clear local minimum from 390 to 750 nm, and its place is only rough.", "r²SCAN puts the filled d bands of Au too high, so any transitions from them begin too low, in a true metal by some tenths of an eV.", "The lowest plasmon is taken as the first energy at which ε₁ rises through zero with an ε₂ under 2, or under 5 if that zero is sharp. The strongest peak of energy loss can lie far higher. Over 8 eV ε₁ often grazes zero, so the plasmon can be many eV wide, and another zero could have counted. Its energy hasn't been tested against measurement."], "values": {"unscreened_plasma_energy_of_free_electrons_eV": 6.02, "least_unscreened_plasma_energy_over_polarisations_eV": 5.91, "polarisation_of_plasmon_and_onset": "none, as they are those of the mean ε", "lowest_plasmon_eV": 10.71, "interband_onset_eV": null, "reflectance_percent": {"450 nm": 34, "550 nm": 35, "633 nm": 61, "650 nm": 65}, "permittivity_at_633_nm": {"ε1": -4.5, "ε2": 3.9}, "dip_in_reflectance": {"wavelength_nm": 490, "reflectance_percent": 28}, "interband_ε2": {"0.5 eV": 32, "0.75 eV": 8.9, "1 eV": 4.9, "1.25 eV": 4.0, "1.5 eV": 3.7, "2 eV": 3.4, "3 eV": 8.3, "5 eV": 5.5}, "plasmonic_quality_−ε1/ε2_at_633_nm": 1.2, "colour_CIELAB": {"L*": 69, "a*": 20, "b*": 7, "C*": 22}, "sunlight_absorbed_by_an_opaque_piece_percent": 33, "daylight_through_a_10_nm_film_percent": 63, "width_of_hyperbolic_range_eV": 0.0, "absorption_of_a_small_sphere_in_water_um2_per_um3": {"400 to 700 nm": 37, "700 to 1350 nm": 6.4}, "mean_interband_ε2_from_800_to_2500_nm": 7.9}, "structure": {"cell": {"a": 5.199, "b": 15.548, "c": 3.68}, "sites": [["Sr", "2a", 0, 0, 0], ["Ca", "4i", 0, 0.3326, 0], ["Au", "2c", 0.5, 0, 0.5], ["Au", "4j", 0, 0.175, 0.5]], "relaxed_in": "r²SCAN", "starting_structure": "a calculated one from the Alexandria database"}, "ground_state": {"method": "r²SCAN", "program": "dft", "energy_above_hull_meV_per_atom": 56, "magnetic_order": "none"}, "notes_on_the_results": {"notes": ["The free electrons' plasma energy is 6.02 eV (6.0 along a, 6.1 along b and 5.9 along c). The mean ε₁ first rises through zero at 2.37 eV, but with an ε₂ of 4.6 that is too damped to count as a plasmon. With such a loss a zero counts only if its width is under a fifth of its energy, and this one's width is 1.10 eV. The lowest zero that is sharp, or has little loss, is the plasmon at 10.71 eV.", "Up to 8 eV, the mean ε₂ of the transitions between bands has local peaks of 9.0 at 2.9 eV, 5.6 at 5.1 eV and 4.8 at 7.4 eV. It is already over 1 at 0.3 eV, the lowest energy that is looked at, so no onset is given. A clear window, in which it stays under 1 just above the plasmon, is looked for only where the plasmon lies under 5 eV.", "At 633 nm, depending on the polarisation, it reflects 61% along a, 63% along b and 59% along c, a contrast of 3 points by the unrounded values.", "Between 0.5 and 5 eV, a small sphere of it in water absorbs with its most prominent peak at 2.06 eV, where its cross-section for each volume is 56 μm² per μm³ and ε is −3.5 + 3.9i for the polarisation that absorbs most. The sphere's plasmon needs ε₁ near −3.5 and a small ε₂.", "From 3.82 eV to 4.38 eV, ε₁ is negative for one polarisation and positive for another, and that is the widest of several such stretches. But to count as hyperbolic it has to be larger in size than ε₂ in both, and no such range is 0.05 eV wide. Within that stretch it comes nearest at 3.89 eV, where ε is −0.07 + 4.5i along a, −0.28 + 4.1i along b and 0.29 + 4.4i along c."]}, "run_times": {"this_property": ["r²SCAN single point with independent-particle optics (6 atoms, 384 k-points, 192-point k-mesh for the optics, 104 bands, k·p interpolation between the k-points): 71 s on 4 vCPUs (Intel Xeon)."]}}